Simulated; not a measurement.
{"formula": "Ba2PdIrO6", "space_group": "I4/m", "property": "electric field gradients and quadrupole couplings", "method": {"name": "r²SCAN", "program": "dft", "known_error": "These runs use the DFT code's usual PAW data, as the ground state did."}, "notes": ["The gradients are for atoms at rest. Vzz is the tensor's principal value of largest size. A coupling is the size of eQVzz/h, for the isotope's tabulated quadrupole moment Q (Stone, IAEA, INDC(NDS)-0833, 2021). A site's number counts its element's sites in the structure's order.", "Spin–orbit coupling is left out, which can move the gradients at and beside Ir. In our tests it moved some heavy elements' by next to nothing, and Bi's in Bi₂Se₃ by over half.", "The gradients are those of the magnetic state, whose order, uneven filling of the orbitals or slight distortion can give a site a gradient or an asymmetry that the structure's symmetry forbids. Where it makes a site's atoms differ, the largest is given. An NQR line leaves out the hyperfine field of that order, which would split it.", "The gradient at Ir depends on how its open d shell is filled, which spin–orbit coupling, left out here, can change. In our tests on four salts of Fe with nearly degenerate d orbitals, the splittings were mostly 1.6 to 3 times too large.", "The remaining notes are on the crystal's structure and ground state.", "The magnetic orders were compared without spin–orbit coupling, which is strong on Ir, and can change which is lowest.", "r²SCAN can choose the wrong magnetic order, or give one to a crystal that really has none."], "caution": "The crystal's structure or ground state is in some doubt; see the notes after the results.", "structure": {"cell": {"a": 5.454, "c": 9.514}, "sites": [["Ba", "4d", 0, 0.5, 0.25], ["Pd", "2a", 0, 0, 0], ["Ir", "2b", 0, 0, 0.5], ["O", "4e", 0, 0, 0.2956], ["O", "8h", 0.1957, 0.3161, 0]], "relaxed_in": "r²SCAN", "starting_structure": "a calculated one from the Alexandria database"}, "values": {"sites": {"Ba": {"Vzz_1e21_V_per_m2": -4.88, "asymmetry": 0.03, "isotope": "137Ba", "quadrupole_coupling_size_MHz": 27.9, "highest_NQR_line_MHz": 13.9}, "Pd": {"Vzz_1e21_V_per_m2": null}, "Ir": {"Vzz_1e21_V_per_m2": -19.2, "asymmetry": 0.01, "Vzz_axis": "along c (towards a neighbouring O)", "isotope": "191Ir", "quadrupole_coupling_size_MHz": 380, "highest_NQR_line_MHz": 190}, "O1": {"Vzz_1e21_V_per_m2": 7.95, "asymmetry": 0.0, "isotope": "17O", "quadrupole_coupling_size_MHz": 4.92, "highest_NQR_line_MHz": 1.48}, "O2": {"Vzz_1e21_V_per_m2": 11.9, "asymmetry": 0.17, "isotope": "17O", "quadrupole_coupling_size_MHz": 7.34, "highest_NQR_line_MHz": 2.19}}}, "ground_state": {"method": "r²SCAN", "program": "dft", "energy_above_hull_meV_per_atom": 52, "magnetic_order": "antiferromagnetic"}, "notes_on_the_results": {"notes": ["In 10²¹ V/m², Vzz comes out as −18.7 (asymmetry 0.01) at Pd. That isn't given as a value, since it's what is left of large parts that cancel, on which our codes have disagreed.", "By Löwdin's projections in the DFT code, Ir's d orbitals hold 6.62 electrons, and dxy + dx²−y² − (dxz + dyz)/2 − dz² is −0.08, with z along the axis of Vzz. These counts move charge from anions to cations, so they compare only between sites with like neighbours, and to about 0.03 electron. A positive imbalance makes Vzz more positive, but uneven p orbitals, which aren't counted, often outweigh it.", "The gradient at Ir is less sure than the known error says.", "The remaining notes are on the crystal's structure and ground state.", "Without a U, the gap in r²SCAN of a compound with moments on an open d shell can be several times too narrow."]}, "run_times": {"this_property": ["r²SCAN single point with electric field gradients (20 atoms, 432 k-points, spin-polarised): 2.4 min on 16 vCPUs (Intel Xeon).", "r²SCAN single point (20 atoms, 432 k-points, spin-polarised): 58 s on 16 vCPUs (AMD EPYC).", "Together these used 53 vCPU-minutes."]}}